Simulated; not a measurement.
{"formula": "Mg2NiIr5B2", "space_group": "P4/mbm", "property": "surface energy and work function", "of": {"face": "(3 1 0)", "terminations": ["Ni2Ir2B2, with Mg at 0.43 Å beneath it as cut", "Mg, with Mg at 0.17 Å and B at 0.29 Å beneath it as cut"]}, "method": {"name": "r²SCAN on a slab", "program": "dft", "known_error": "In our r²SCAN tests on four faces of Fe and Ni, work functions were 0.25 to 1.0 eV too low, and Fe's mean surface energy matched measurement; other magnets' are untested."}, "notes": ["The slab was started in the crystal's magnetic order, and no other was tried at the face.", "The surface stress is rough: in our test on one face of a metal, it went from 0.8 to 1.9 N/m with the mesh and the thickness.", "The moments are sizes, for each element's outermost atoms, however deep those lie. Each is within a sphere whose radius is about 0.4 of its atom's shortest bond, so a change in that bond at the face changes the value by that alone.", "The slab's two sides differ, so its energy and stress are their means, and any pair of numbers is in the order of the terminations.", "The slab is bare and stoichiometric. A learned potential (PET-OMat) chose its cut and starting positions, from which r²SCAN relaxed it, with its middle held. A reconstruction may have been missed, and no other thickness was tried.", "The values leave out spin–orbit coupling.", "The remaining notes are on the crystal's structure and ground state.", "r²SCAN can give a metal moments that are too large, or that the real one lacks, and can choose the wrong order."], "caution": "Some of these results are doubtful; see the notes after them.", "structure": {"cell": {"a": 9.326, "c": 2.904}, "sites": [["Mg", "4g", 0.1765, 0.6765, 0], ["Ni", "2a", 0, 0, 0], ["Ir", "2c", 0, 0.5, 0.5], ["Ir", "8j", 0.071, 0.2128, 0.5], ["B", "4g", 0.3729, 0.8729, 0]], "relaxed_in": "r²SCAN", "starting_structure": "a calculated one from the Materials Project", "slab": {"atoms": 80, "thickness_A": 11.8, "surface_cell": {"a": 2.9, "b": 29.49, "gamma": 90.0}}}, "values": {"mean_surface_energy_J_per_m2": 2.35, "work_function_eV": [4.83, 4.79], "mean_tensile_surface_stress_averaged_over_directions_N_per_m": 1.7, "outer_atoms_move_out_from_slab_middle_A": [{"B": -0.29, "Ir": -0.25, "Ni": {"least": -0.02, "greatest": 0.09}}, {"Mg": -0.26}], "moment_within_spheres_of_topmost_atoms_μB": [{"Ni": 1.06}, {"Ni": 0.72}], "their_moment_within_spheres_in_the_crystal_μB": [{"Ni": 0.83}, {"Ni": 0.83}]}, "ground_state": {"method": "r²SCAN", "program": "dft", "energy_above_hull_meV_per_atom": 0, "magnetic_order": "antiferromagnetic", "kind_of_order_is_decided_in_this_method": false}, "notes_on_the_results": {"notes": ["The final run, on a finer mesh than the relaxation's, leaves forces of up to 0.16 eV/Å, so the moves are rough.", "The cut breaks 23.4 Mg–Ir (2.74 to 2.92 Å), 14.0 Ir–Ir (2.76 to 2.96 Å), 10.5 Mg–B (2.59 to 2.87 Å), 9.3 Ir–B (2.15 to 2.22 Å) and 7.0 Ni–Ir (2.55 Å) bonds per nm², for the two new faces together.", "Another cut of this face gives 2.35 J/m², as the mean of its two sides.", "The remaining notes are on the crystal's structure and ground state.", "The magnetic order is undecided, since the lowest states are too close to rank with confidence."]}, "run_times": {"this_property": ["The learned potential PET-OMat, first guess at the structure, which DFT may not use (40 atoms): 9 s on 4 vCPUs (AMD EPYC).", "The learned potential PET-OMat, screening and relaxations of candidate slabs, 3 runs (at most 96 atoms): from 44 s (1 face) to 1.8 min (3 faces) on 16 vCPUs (Intel Xeon), summing to 3.4 min.", "r²SCAN relaxation in a fixed cell, 5 runs (spin-polarised, cell with vacuum): from 3.1 min (40 atoms, 39 k-points, 5 steps) to 16 min (80 atoms, 26 k-points, 7 steps) on 16 vCPUs (Intel Xeon), summing to 49 min.", "r²SCAN single point, 8 runs (spin-polarised): from 2.7 min (40 atoms, 399 k-points) to 13 min (80 atoms, 38 k-points, cell with vacuum) on 16 vCPUs (Intel Xeon), summing to 49 min.", "Together these used 27 vCPU-hours.", "These runs were for 5 cuts of its faces together."]}}